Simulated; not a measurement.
{"formula": "Ba3Sb2", "space_group": "P-3m1", "property": "lattice thermal conductivity", "of": {"temperature_K": 600}, "method": {"name": "the phonons' Boltzmann equation with three-phonon, four-phonon and isotope scattering, and wave-like tunnelling between branches, on forces from r²SCAN+rVV10", "program": "The DFT code, phono3py 4.13 and FourPhonon 1.3, with our own scripts for the force constants", "known_error": "In our test of r²SCAN near 300 K on 7 crystals with such strongly damped phonons, it was typically a factor of 1.4 from the measured value, and mostly too low."}, "notes": ["The conductivity is a mean over directions, for the perfect lattice as it is at 0 K, whether or not that survives to this temperature.", "The force constants were fitted to the forces in 114 randomly displaced supercells, with Born charges found by perturbation theory with r²SCAN.", "The strongest bonds set the cubic forces' share, which says little of a loosely held atom.", "The carriers' medians are weighted by the heat that each mode carries, and that of the free path needn't be the product of the other two. These medians follow whichever modes still carry the heat, so more scattering can raise them.", "Branches are counted from the lowest at each wavevector.", "The phonons' mesh has 2,475 wavevectors, and a listed mode's share of the heat is that of all its equivalent wavevectors together. The modes nearest Γ also stand for the longer waves that the mesh misses, so their shares, and those of the lowest frequencies, depend on the mesh. The four-phonon rates are sampled at random, so the lifetime and share of a mode that is scattered mostly that way can be far off.", "Tunnelling between branches is in the conductivity, and is left out of the shares of the heat and of the medians.", "An element's sites are numbered in the order in which the structure lists them.", "Wavevectors q are in the reciprocal axes of the conventional cell.", "The values leave out spin–orbit coupling."], "caution": "Some of these results are doubtful; see the notes after them.", "structure": {"cell": {"a": 5.888, "c": 7.326}, "sites": [["Ba", "1a", 0, 0, 0], ["Ba", "2d", "1/3", "2/3", 0.3028], ["Sb", "2d", "1/3", "2/3", 0.7877]], "relaxed_in": "r²SCAN+rVV10", "starting_structure": "a calculated one from the Open Quantum Materials Database"}, "values": {"conductivity_W_per_m_K": 0.6, "conductivity_by_axis_W_per_m_K": {"a": 0.62, "b": 0.62, "c": 0.55}, "isotopically_pure_conductivity_W_per_m_K": 0.6, "conductivity_in_100_nm_grains_W_per_m_K": 0.51, "conductivity_by_axis_within_one_100_nm_grain_W_per_m_K": {"a": 0.53, "b": 0.53, "c": 0.46}, "frequency_below_which_heat_is_carried_in_100_nm_grains_cm-1": {"50%": 35, "90%": 91}, "percent_of_heat_by_the_lowest_three_branches_in_100_nm_grains": 64, "lattice_thermal_diffusivity_mm2_per_s": 0.63, "isochoric_heat_capacity_MJ_per_m3_K": 0.94, "heat_carriers": {"median_free_path_nm": 9.2, "median_speed_km_per_s": 1.6, "median_lifetime_ps": 5.0, "percent_of_heat_capacity_that_carries_half_the_heat": 1.3}, "frequency_below_which_heat_is_carried_cm-1": {"50%": 29, "90%": 80}, "percent_of_heat_by_frequency_cm-1": {"0 to 10": 8, "10 to 20": 24, "20 to 30": 20, "30 to 40": 13, "40 to 50": 6, "50 to 60": 9, "60 to 70": 6, "70 to 80": 4, "80 to 90": 2, "90 to 100": 3, "over 100": 5}, "percent_of_heat_by_branch": {"1": 13, "2": 33, "3": 24, "4": 7, "5": 5, "6": 2, "7 to 15": 15}, "modes_that_carry_the_most_heat": [{"branch": 3, "at": "q = (1/15, 0, 0)", "equivalent_wavevectors": 6, "frequency_cm-1": 14, "speed_km_per_s": 3.2, "lifetime_ps": 21, "percent_of_heat": 3.5}, {"branch": 2, "at": "q = (1/15, 1/15, 0)", "equivalent_wavevectors": 6, "frequency_cm-1": 14, "speed_km_per_s": 1.9, "lifetime_ps": 78, "percent_of_heat": 3.5}, {"branch": 3, "at": "q = (0, 1/15, 1/11)", "equivalent_wavevectors": 6, "frequency_cm-1": 19, "speed_km_per_s": 3.2, "lifetime_ps": 19, "percent_of_heat": 2.9}, {"branch": 2, "at": "q = (1/15, 0, 0)", "equivalent_wavevectors": 6, "frequency_cm-1": 8, "speed_km_per_s": 1.8, "lifetime_ps": 43, "percent_of_heat": 2.4}, {"branch": 2, "at": "q = (1/15, 0, 1/11)", "equivalent_wavevectors": 6, "frequency_cm-1": 11, "speed_km_per_s": 1.8, "lifetime_ps": 47, "percent_of_heat": 2.3}, {"branch": 2, "at": "q = (1/15, 0, 2/11)", "equivalent_wavevectors": 6, "frequency_cm-1": 17, "speed_km_per_s": 1.8, "lifetime_ps": 56, "percent_of_heat": 2.0}, {"branch": 3, "at": "q = (1/15, 1/15, 1/11)", "equivalent_wavevectors": 12, "frequency_cm-1": 27, "speed_km_per_s": 3.1, "lifetime_ps": 7.5, "percent_of_heat": 1.7}, {"branch": 2, "at": "q = (2/15, 1/15, 0)", "equivalent_wavevectors": 12, "frequency_cm-1": 21, "speed_km_per_s": 1.8, "lifetime_ps": 22, "percent_of_heat": 1.6}], "heat_capacity_weighted_anharmonic_linewidth_percent_of_frequency": 7.4, "cubic_forces_at_classical_thermal_displacements_percent_of_harmonic": 28, "four_phonon_percent_of_heat_carrying_phonons_scattering": 20, "tunnelling_percent_of_conductivity": 18}, "ground_state": {"method": "r²SCAN+rVV10", "program": "dft", "energy_above_hull_meV_per_atom": 23, "magnetic_order": "none"}, "notes_on_the_results": {"notes": ["The conductivity would be 21% higher without four-phonon scattering, and unchanged in the relaxation-time approximation.", "Our own correction for the longest sound waves, which phono3py's mesh samples poorly, gives 7% of the conductivity.", "The grains' walls are taken to scatter every phonon. The conductivity in grains includes 0.11 W/(m K) of tunnelling, which was calculated again with the walls' scattering added to the modes' widths. The values by axis within one grain include tunnelling.", "Tunnelling isn't calculated again for the mean values without four-phonon scattering and with one isotope of each element, but is held at 0.11 W/(m K).", "By the fitted force constants, the lowest optical mode at Γ is 61 cm⁻¹, moving the atoms mostly perpendicular to c, with 58% of its kinetic energy on Ba (58% on Ba2) and 42% on Sb; and the lowest mode of the waves that double the cell, at A, is 30 cm⁻¹, moving the atoms mostly perpendicular to c, with 63% of its kinetic energy on Ba (34% on Ba2 and 30% on Ba1) and 37% on Sb. Under 40 cm⁻¹ the fit can be off by tens of cm⁻¹, and can hide a weak instability. A mode can be low because its atoms are heavy, so these shares needn't show which atom is held most loosely.", "At 600 K its phonons are strongly damped. Heat then also shifts their frequencies, which is left out, and can change the value by a third or more.", "A separate calculation of its harmonic spectrum, by frozen waves, found no imaginary mode at its own wavevectors.", "The remaining notes are on the crystal's structure and ground state.", "The crystal lies 23 meV per atom above another structure of this formula, one from our own calculations in space group Pnma.", "In r²SCAN+rVV10, a gap as narrow as this crystal's is often half the real one, or less."]}, "run_times": {"this_property": ["Drawing of randomly displaced supercells: 1 s on 4 vCPUs (AMD EPYC).", "r²SCAN+rVV10 single point, 118 runs: from 13 s (25 atoms, 18 k-points) to 44 s (30 atoms, 36 k-points) on 16 vCPUs, summing to 42 min.", "r²SCAN DFPT permittivity and Born charges with their ground state (5 atoms, 240 k-points, further k-points of its own for the field's response): 19 s on 16 vCPUs (AMD EPYC).", "phono3py and FourPhonon, phonon Boltzmann transport with three-phonon scattering and randomly sampled four-phonon processes, after a fit of force constants to given forces (5 atoms, 2,475 three-phonon q-points): 2.8 min on 16 vCPUs (AMD EPYC).", "Together these used 12 vCPU-hours."]}}